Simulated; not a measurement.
{"formula": "Pd2PtCu", "space_group": "Cmcm", "property": "magnetic ground state among collinear orders", "method": {"name": "r²SCAN", "program": "dft", "known_error": "On metals with no moment on V to Ni or in an f shell in our tests, it told rightly whether a magnet has a net moment or is an antiferromagnet in 4 of 7, gave moments to 7 of 18 that have no magnetic order, and made weak magnets' moments several times too large. Its competing phases and elements may have used any of our builds. Put on one zero, their energies agreed within 0.13 meV per atom in nine of ten, but about one magnetic run in fifty ended in another state."}, "notes": ["The moments are spins alone, and a site's is that within a sphere whose radius is about 0.4 of its atom's shortest bond.", "The values leave out spin–orbit coupling."], "caution": "Some of these results are doubtful; see the notes after them.", "values": {"magnetic_order": "ferromagnetic", "kind_of_order_is_decided_in_this_method": false, "net_moment_μB_per_formula_unit": 0.64, "magnetisation_T": 0.13, "site_moments_μB": {"Pd": 0.18, "Pt": 0.26, "Cu": 0.04}, "spin_polarisation_at_fermi_level_percent": -30, "list_of_orders": [{"order": "parallel spins", "energy_meV_per_magnetic_atom": 0}, {"order": "no moments", "energy_meV_per_magnetic_atom": 1.0}]}, "structure": {"cell": {"a": 7.595, "b": 7.775, "c": 3.868}, "sites": [["Pd", "8g", 0.241, 0.1237, 0.25], ["Pt", "4c", 0, 0.3755, 0.25], ["Cu", "4c", 0, 0.8702, 0.25]], "relaxed_in": "r²SCAN", "starting_structure": "a calculated one from the Alexandria database"}, "ground_state": {"method": "r²SCAN", "program": "dft", "energy_above_hull_meV_per_atom": 42}, "notes_on_the_results": {"notes": ["By their coarse meshes of k-points, the list's energies can be several meV off.", "The polarisation is averaged over about 0.1 eV, and is negative since it favours the minority spin.", "The crystal lies 42 meV per atom above another structure of this formula, one from Alexandria in space group Cmmm.", "The magnetic order is undecided, since the lowest states are too close to rank with confidence. One of them has no moments, and the values are for another. DFT often gives a metal weak moments that the real one lacks, so this one's may not be real.", "This is the lowest state found from 23 collinear starts. The list's distances and energies, per Pd or Pt atom, are from rougher runs with fewer k-points, on the structure relaxed from parallel spins. With the full k-points, and relaxed only where that promised a gain, the best other state lies 1.4 meV per Pd or Pt atom higher.", "Its states at the Fermi level have no value with spin–orbit coupling, since the ground state and the further runs with it and without it don't all have the same net moment, which may or may not be the coupling's doing."]}}